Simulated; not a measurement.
{"formula": "Cu5(SeO3)4Cl2", "space_group": "P2_1/c", "property": "relaxed structure and formation energy", "method": {"name": "r²SCAN", "program": "dft", "known_error": "On oxides and halides in our tests, it missed measured formation enthalpies by 0.07 eV per atom and volumes by 1% on average. Its competing phases and elements may have used any of our builds. Put on one zero, their energies agreed within 0.13 meV per atom in nine of ten, but about one magnetic run in fifty ended in another state."}, "notes": ["A learned potential took the relaxation's first steps, and DFT finished it. No distortion of lower symmetry was looked for, except any that an order of spins or orbitals brings, so the crystal may be unstable against one.", "The hull is built from a list of measured and predicted phases of these elements, in the same method. Most of those were relaxed by a learned potential and then loosely by DFT, which in a few left the potential's cell as it was.", "In our tests the cohesive energies of 22 transition metals missed by 0.4 eV per atom on average, and a compound carries its elements' errors in proportion.", "A label such as Cu1 counts that element's sites, in the structure's order.", "The formation energy is relative to fcc Cu, trigonal Se, Cl₂ molecules and O₂ molecules.", "Our list of phases has no other structure of this formula, so none was compared.", "r²SCAN binds monovalent Cu in oxides too weakly against divalent Cu and the metal, by about 0.1 eV for each Cu atom in our test against measurement. So it makes Cu₂O unstable against CuO and Cu, though the real one is stable. r²SCAN binds monovalent Cu in halides too weakly against divalent Cu and the metal, by 0.3 to 0.5 eV for each Cu atom in our tests against measurement. So it makes the real CuCl, CuBr and CuI unstable, and halides with less Cu too stable.", "r²SCAN can choose the wrong magnetic order, or give one to a crystal that really has none."], "caution": "Some of these results are doubtful; see the notes after them.", "values": {"formation_energy_eV_per_atom": -0.788, "energy_above_hull_meV_per_atom": 0, "cohesive_energy_eV_per_atom": 3.67, "band_gap_eV": 1.21, "gap_is_direct": true, "least_direct_gap_eV": 1.21, "density_g_per_cm3": 4.33, "volume_Å3_per_atom": 14.96, "magnetic_order": "antiferromagnetic", "kind_of_order_is_decided_in_this_method": true, "net_moment_μB_per_formula_unit": 0.0, "dimensions_of_bonding": 3, "is_polar": false, "nearest_neighbours_Å": {"Se–O": 1.69, "Cu–O": 1.9, "Cu–Cl": 2.29}, "neighbours": {"Cu1": "6 O (2 at 1.96, 2 at 1.98 and 2 at 2.41 Å) [CuO₆ octahedron, uneven bonds, angles 72 to 108°]", "Cu2": "5 O (4 at 1.90 to 2.03 and 1 at 2.44 Å)", "Cu3": "3 O (1 at 1.93, 1 at 1.97 and 1 at 2.28 Å, the nearest two 84° apart) and 2 Cl at 2.29 and 2.30 Å", "Se1": "3 O (1 at 1.69, 1 at 1.75 and 1 at 1.76 Å) [SeO₃ trigonal pyramid]", "Se2": "3 O (1 at 1.70, 1 at 1.71 and 1 at 1.72 Å) [SeO₃ trigonal pyramid]", "Cl": "2 Cu at 2.29 and 2.30 Å (92° apart)", "O1 and O2": "1 Se at 1.75 to 1.76 Å and 2 Cu at 1.95 to 2.03 Å", "O3, O4 and O5": "1 Se at 1.69 to 1.72 Å and 2 Cu (1 at 1.90 to 1.97 and 1 at 2.28 to 2.44 Å)", "O6": "1 Se at 1.70 Å and 1 Cu at 1.93 Å (Se–O–Cu 129°)"}, "shortest_distances_of_other_pairs_Å": {"Cu–Cu": 3.15}, "lowest_mixture_of_other_formulas": [{"formula": "Cu3(SeO3)2Cl2", "space_group": "C2/m", "share_of_atoms": 0.565, "formation_energy_eV_per_atom": -0.783, "structure_is_from": "the Materials Project"}, {"formula": "CuSeO3", "space_group": "Pbca", "share_of_atoms": 0.435, "formation_energy_eV_per_atom": -0.789, "structure_is_from": "the Materials Project"}], "energy_above_that_mixture_meV_per_atom": -2}, "measured": ["Measured at an unlisted temperature: a = 10.910 Å, b = 8.313 Å, c = 7.549 Å and β = 90.71° (Zhang et al., Inorganic Chemistry, 2010; COD 4316849). The relaxed volume is 0.5% larger. In the measured cell, the relaxed fractional coordinates put every atom within 0.07 Å of its measured place.", "Measured: volume 14.88 Å³/atom (293 K, diffraction)."], "structure": {"cell": {"a": 10.891, "b": 8.346, "c": 7.572, "beta": 90.95}, "sites": [["Cu", "2a", 0, 0, 0], ["Cu", "4e", 0.1326, 0.1337, 0.6646], ["Cu", "4e", 0.3583, 0.5066, 0.9212], ["Se", "4e", 0.122, 0.6903, 0.8306], ["Se", "4e", 0.3217, 0.098, 0.0058], ["Cl", "4e", 0.4632, 0.6157, 0.1585], ["O", "4e", -0.0001, 0.7315, 0.4537], ["O", "4e", 0.0213, 0.5398, 0.7561], ["O", "4e", 0.2011, 0.0331, 0.8782], ["O", "4e", 0.2005, 0.5978, 0.9957], ["O", "4e", 0.2802, 0.2107, 0.5633], ["O", "4e", 0.2841, 0.5091, 0.6885]], "relaxed_in": "r²SCAN", "before_relaxation": {"source": "a measured one from the Crystallography Open Database", "space_group": "P2_1/c", "cell": {"a": 10.91, "b": 8.313, "c": 7.549, "beta": 90.71}, "sites": [["Cu", "2a", 0, 0, 0], ["Cu", "4e", 0.1327, 0.128, 0.6577], ["Cu", "4e", 0.3588, 0.5036, 0.9212], ["Se", "4e", 0.121, 0.6871, 0.8337], ["Se", "4e", 0.3205, 0.0964, 0.0034], ["Cl", "4e", 0.4624, 0.6199, 0.1586], ["O", "4e", 0.0014, 0.7336, 0.4571], ["O", "4e", 0.0235, 0.5363, 0.7599], ["O", "4e", 0.1981, 0.0337, 0.8791], ["O", "4e", 0.2006, 0.5941, 0.9975], ["O", "4e", 0.2803, 0.2109, 0.5604], ["O", "4e", 0.2873, 0.5088, 0.6871]]}}, "notes_on_the_results": {"notes": ["Through its 6 O, Cu1 shares edges with 2 Cu, and corners with 2 Cu (Cu–O–Cu 129°) and 6 Se. Through its 5 O, Cu2 shares edges with 2 Cu and 1 Se, and corners with 1 Cu (Cu–O–Cu 129°) and 3 Se. Through its 2 Cl and 3 O, Cu3 shares edges with 2 Cu, and corners with 3 Se. Through its 3 O, Se1 shares an edge with 1 Cu, and corners with 4 Cu. Through its 3 O, Se2 shares corners with 5 Cu.", "The relaxed crystal is itself among the listed phases, one from the Materials Project, and the Materials Project or the COD lists a sample in its space group.", "The band gap is direct, at the zone-boundary point k = (0.5, 0.5, −0.5). Here k is in the reciprocal axes of the conventional cell.", "Without a U, the gap in r²SCAN of a compound with moments on an open d shell can be several times too narrow."]}, "run_times": {"relaxation_and_ground_state": ["The learned potential PET-MAD, first guess at the structure, which DFT may not use (46 atoms): 23 s on 4 vCPUs (AMD EPYC).", "r²SCAN single point, 87 runs: from 21 s (46 atoms, 18 k-points, spin-polarised) to 2.3 min (46 atoms, 36 k-points, spin-polarised, light settings) on 16 vCPUs (Intel Xeon), summing to 1.7 h.", "r²SCAN relaxation, 3 runs (46 atoms, spin-polarised): from 72 s (18 k-points, 6 steps) to 2.5 min (18 k-points, 7 steps) on 16 vCPUs (Intel Xeon), summing to 5.6 min.", "r²SCAN single point with band energies, 2 runs (46 atoms, 60 k-points, spin-polarised): 2.3 min (bands at 15 k-points) and 3.6 min (bands at 64 k-points) on 16 vCPUs (Intel Xeon).", "Together these used 31 vCPU-hours."]}}